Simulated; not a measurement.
{"step": "SiFI* → SiF* + I*", "face": "tetragonal MoSi₂(112)", "about": "Part of a network of reactions for the thermal atomic layer deposition of MoSi2 on itself. The slab was cut from the crystal at rev-vdW-DF2's lattice (a = 3.215, c = 7.867 Å), and is 8.3 Å thick, with its lowest 57% of atoms held and Si outermost. In rev-vdW-DF2 it had the lowest surface energy of 19 endings of 9 low-index faces that aren't polar, each in its smallest cell, at chemical potentials midway between those of the film's equilibria with its two neighbouring solids. In rev-vdW-DF2's tests of this slab with Cl, CO and an adatom, a finer k-mesh than the energies' moved an energy of adsorption by up to 0.02 eV (1.8%), a wider cell (where the site was the same) by 0.03 eV (2.3%), and more held layers by 0.09 eV (7.4%), where the percentages are of those energies' mean size. Its outer atoms shift off their symmetric places, in patterns that lie within 0.02 eV a cell of one another. The film is taken to be this form of the crystal, though it may grow in another, or be amorphous.", "method": "Plane-wave PAW DFT in our DFT code. rev-vdW-DF2 made the structures and vibrations, from starts that learned potentials proposed, and r²SCAN+rVV10, optB88-vdW and RPBE are single points on those structures. optB88-vdW is close kin to rev-vdW-DF2, so their agreement shows little, and RPBE has no dispersion, so it binds large fragments too weakly. A star marks what is adsorbed. Each fragment is alone in its cell on a clean face, where a film that grows is crowded and rough. Energies are electronic, with no zero-point energy unless they say so. The slab is Mo24Si60, with its lowest 48 atoms held, in a cell of 1.24 nm² by 25 Å, with a dipole correction. Its k-mesh is 2×2 shifted for structures and 3×3 for energies, which are extrapolated from a Gaussian smearing of 0.2 eV. Each energy had a search for lower electronic states. rev-vdW-DF2's also tested for a magnet, and the other methods have spin only where it found one. Wavenumbers are with the slab held still, so by the reduced mass the stretch of a bond to one of its atoms is too low, by up to about half where that atom is much the lighter. Reactants and products are each at their lowest found, and apart, from runs that aren't among those timed here. Atoms count as bonded within 1.22 times the sum of their covalent radii plus 0.1 Å, and hollows of different stacking aren't told apart.", "search": "The learned potential PET-MAD began 18 scans and 40 guesses with the bonds half made, and refined the lowest, which it also tried at 24 other places. Another learned potential climbed from 32 copies of the lowest tops. DFT tried 3 of the lowest paths, and a lower one may exist. Moves between sites and conformers are taken to be faster than the step. One calculator jumped between all these structures, which is the likely cause of any warning on its trajectory's energy.", "known_errors": ["Against 15 barriers of small molecules on Ru, Rh, Ir and NiAl, derived from measurements (three are those of functionals that match molecular beams, one of them RPBE), the mean absolute error was 0.41 eV (46% of the mean size) in rev-vdW-DF2, 0.50 (55%) in r²SCAN+rVV10, 0.35 (39%) in optB88-vdW and 0.16 (18%) in RPBE. On average rev-vdW-DF2 put the 7 from the gas 0.56 eV (77%) too low, the 5 splittings on the surface 0.29 eV (31%) too low and the 3 recombinations 0.28 eV (22%) too high. In rev-vdW-DF2, 29 differences between them of over 0.2 eV (0.87 on average) were 58% off, and 86% had the right sign. So rev-vdW-DF2 missed our pass mark (0.2 eV and 25%, with differences under 50% off and 85% right in sign). RPBE met it. Trends between faces are barely tested. No measured case had a halogen, a precursor or a large ligand, or was on Mo or a silicide.", "A random 162 steps were searched again on PET-MAD alone, about three times as hard and from another seed. In rev-vdW-DF2 its top was over 0.1 eV lower (about 14% of a typical barrier) in 24, and that much higher in 11. Only 10 of the lower ones were converged saddles that lead to the products, and those were at most 0.5 eV lower.", "As a test of the program alone, VASP made r²SCAN+rVV10 single points on the same structures for 1099 steps of smaller fragments without spin. Its barriers differed from our DFT code's by a mean 0.004 eV (0.6% of their mean size), and by at most 0.03."], "outcome": "The top is a saddle that was converged on DFT's forces, with a negative curvature along its mode. DFT relaxations from its two sides gave the structures before and after it. Those could stop at 0.05 eV/Å, so either may be a shelf and no true minimum.", "top_above_the_reactants_eV": {"rev-vdW-DF2": 0.06, "r²SCAN+rVV10": 0.1, "optB88-vdW": 0.08, "RPBE": 0.08, "range": "0.04 eV, of values near zero (0.04 eV without RPBE)"}, "reaction_energy_eV": {"rev-vdW-DF2": -0.23, "r²SCAN+rVV10": -0.27, "optB88-vdW": -0.15, "RPBE": -0.32, "range": "0.17 eV, 70% of their mean size (0.12 eV without RPBE)", "signs": "agree"}, "rates": {"about": "By transition-state theory, at kT/h over the highest in free energy of the top and the two sides, with no tunnelling, diffusion or count of equivalent paths. Where two fragments meet, a constant is per site, and is to be multiplied by both coverages. The adsorbate's atoms vibrate harmonically on a rigid slab, with imaginary modes and those under 50 cm⁻¹ raised to that, which understates the entropy of what is loosely bound.", "°C": [200, 300, 400], "forward": {"rev-vdW-DF2_zero_point_change_to_the_top_eV": -0.01, "rev-vdW-DF2_prefactor_over_the_top_at_300_°C_per_s": "1.8e+12", "log10_rate_constant_per_s": {"rev-vdW-DF2": [11.8, 11.9, 11.9], "r²SCAN+rVV10": [11.3, 11.5, 11.6], "optB88-vdW": [11.5, 11.7, 11.8], "RPBE": [11.5, 11.6, 11.7], "range": [0.5, 0.4, 0.3], "range_without_RPBE": [0.5, 0.4, 0.3]}}, "backward": {"rev-vdW-DF2_zero_point_change_to_the_top_eV": 0.0, "rev-vdW-DF2_prefactor_over_the_top_at_300_°C_per_s": "1.2e+12", "log10_rate_constant_per_s": {"rev-vdW-DF2": [9.0, 9.5, 9.9], "r²SCAN+rVV10": [8.1, 8.8, 9.3], "optB88-vdW": [9.6, 10.1, 10.4], "RPBE": [7.8, 8.6, 9.1], "range": [1.8, 1.5, 1.3], "range_without_RPBE": [1.5, 1.3, 1.1]}}}, "in_rev-vdW-DF2": {"apart": {"SiFI*": "Si to 1 Mo and 1 Si", "SiF*": "Si to 1 Mo and 4 Si", "I*": "I to 1 Si"}, "along_the_path": {"before": {"eV_against_the_top_on_the_structures_mesh": -0.05, "parting_Si2–I3_Å": 2.52, "bonded": "Si to 1 Mo and 1 Si"}, "top": {"eV_against_the_top_on_the_structures_mesh": 0.0, "parting_Si2–I3_Å": 2.63, "bonded": "Si to 1 Mo and 2 Si; I to 1 Si"}, "after": {"eV_against_the_top_on_the_structures_mesh": -0.28, "parting_Si2–I3_Å": 3.95, "bonded": "Si to 1 Mo and 2 Si; I to 1 Si"}}, "at_the_top": {"bonds_to_the_slab_Å": {"Si2–Si(s)": [2.35, 2.8], "Si2–Mo(s)": [2.5], "I3–Si(s)": [3.0]}, "own_bonds_Å": {"F1–Si2": 1.63, "Si2–I3": 2.63}, "bader_charge_e": -0.23, "bader_charges_e": {"F1": -0.87, "Si2": 1.01, "I3": -0.37}, "work_function_eV": {"clean": 4.58, "with_it": 4.78}, "d_band_centre_of_the_bonded_atoms_when_clean_eV": -0.28, "largest_move_of_a_slab_atom_Å": 0.44, "wavenumbers_cm-1": "9i 40 74 102 181 188 273 320 788", "structure_Å": "F1 0.00 0.00 2.30; Si2 0.97 -0.85 1.30; I3 0.85 -3.08 2.69; Mo(s) 0.76 -1.34 -1.14; Si(s) -0.04 1.02 -0.52; Si(s) 2.89 0.04 0.29; Si(s) -0.45 -3.21 -0.01"}}, "doubts": ["Some of these results are doubtful; see the notes after them."], "notes_on_the_results": {"doubts": ["SiF* moves distant atoms of the slab by up to 0.43 Å, so its energy may include a change of the face itself."]}, "run_times": ["a search for a fragment's poses with the learned potential PET-MAD (87 atoms): 637 s on 16 vCPUs (AMD EPYC).", "a search for a step's saddles with the learned potential PET-MAD (87 atoms): 490 s on 16 vCPUs (AMD EPYC).", "rev-vdW-DF2 search for a saddle and its ends in our DFT code, with the learned potential PET-MAD choosing the steps (87 atoms): 687 s on 16 vCPUs (AMD EPYC).", "rev-vdW-DF2 relaxation of a slab in our DFT code (84 atoms): 23 s on 16 vCPUs (AMD EPYC).", "rev-vdW-DF2 single point on a slab in our DFT code, with a search for lower electronic states, 3 runs (84 to 87 atoms): 16 to 228 s each on 16 vCPUs (AMD EPYC).", "r²SCAN+rVV10 single point on a slab in our DFT code, with a search for lower electronic states, 2 runs (84 to 87 atoms): 92 to 178 s each on 16 vCPUs (AMD EPYC).", "optB88-vdW single point on a slab in our DFT code, with a search for lower electronic states, 2 runs (84 to 87 atoms): 29 to 153 s each on 16 vCPUs (AMD EPYC).", "RPBE single point on a slab in our DFT code, with a search for lower electronic states, 2 runs (84 to 87 atoms): 41 to 49 s each on 16 vCPUs (AMD EPYC).", "searches for saddles and their ends with a learned potential, and not DFT (87 atoms): 18 s on one shared H100.", "rev-vdW-DF2 force constants of an adsorbate by finite differences in our DFT code (87 atoms): 286 s on 16 vCPUs (AMD EPYC)."]}